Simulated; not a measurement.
{"formula": "Y2PdCu", "space_group": "P4/mmm", "property": "orbital make-up of the electronic states", "method": {"name": "r²SCAN, with Löwdin's projections of the states", "program": "our DFT code", "known_error": "In our tests on 61 crystals, our DFT code and VASP agreed within 0.05 eV on a centre and 1 point on a share nine times in ten, but another choice of orbitals often changes a share by 10 to 60% of itself, and typically moves a centre by 0.1 eV, or by 0.3 for an early metal's d and 0.7 for a metal's p."}, "notes": ["Our DFT code projects the states on free atoms' orbitals, made orthogonal by Löwdin's method, and our own script averages over energy, so counts and shares are approximate.", "A shell's centre is the mean energy of the middle 80% of its filled states, over all its element's atoms, and its marks are the means around their 10% and 90% points. Its count includes its share of the bonds, so a formally empty shell has one too.", "Energies are from the Fermi level, and states are counted down to −12 eV, or −17 for Y 4d. A shell may have gaps between its marks, so its centre is a mean and needn't be a level. Weight in a distant band can pull a mark far out, and the centre too.", "Densities of states are of both spins, and are converged to about 5%, except beside narrow peaks and in dips. Those at the Fermi level are averaged over about 0.1 eV, so beside a steep edge they take in its tail.", "The rest of the states lies in shells that aren't named, such as most elements' outer s, or in no orbital, as between the atoms. Most metals' empty p shells aren't projected on, so their neighbours' counts and shares take in part of that weight.", "The d shell of Y is wide enough to take in part of the neighbours' states, so its weight in the filled states and at the Fermi level can be too high."], "caution": "The crystal's structure or ground state is in some doubt; see the notes after the results.", "structure": {"cell": {"a": 3.49, "c": 6.93}, "sites": [["Y", "2g", 0, 0, 0.2521], ["Pd", "1c", 0.5, 0.5, 0], ["Cu", "1d", 0.5, 0.5, 0.5]], "relaxed_in": "r²SCAN", "starting_structure": "a calculated one from the Alexandria database"}, "values": {"filled_shells": {"Y 4d": {"electrons_per_atom": 2.1, "centre_eV": -2.17, "lower_mark_eV": -4.1, "upper_mark_eV": -0.3}, "Pd 4d": {"electrons_per_atom": 9.3, "centre_eV": -3.41, "lower_mark_eV": -4.1, "upper_mark_eV": -2.5}, "Cu 3d": {"electrons_per_atom": 9.7, "centre_eV": -3.14, "lower_mark_eV": -3.6, "upper_mark_eV": -2.7}}, "states_at_the_fermi_level_per_eV_per_atom": 0.69, "mean_states_per_eV_per_atom_in_ranges_from_the_fermi_level": {"−1.5 to 0 eV": 0.51, "−0.3 to 0 eV": 0.66, "0 to 0.3 eV": 0.67, "0 to 1.5 eV": 0.83}, "shares_at_the_fermi_level_percent": {"Y 4d": 60, "Pd 4d": 7, "Cu 3d": 5, "the rest": 29}, "states_at_the_fermi_level_per_eV_per_atom_of_its_element": {"Y 4d": 0.83, "Pd 4d": 0.19, "Cu 3d": 0.13}}, "ground_state": {"method": "r²SCAN", "program": "our DFT code", "energy_above_hull_meV_per_atom": 41, "magnetic_order": "none"}, "notes_on_the_results": {"notes": ["Within 1.5 eV of the Fermi level the density of states, per eV and atom and averaged over about 0.1 eV, is highest (1.44) at +1.15 eV. It stays above half of that from +0.58 to +1.38 eV. Within 1.5 eV of the Fermi level it is lowest (0.24) at −1.35 eV.", "The remaining notes are on the crystal's structure and ground state.", "The crystal lies 41 meV per atom above another structure of this formula, one from OQMD in space group P2_1/m."]}, "run_times": {"this_property": ["Our DFT code, r²SCAN single point with density of states (4 atoms, 500 k-points, 3,610-point k-mesh for the density of states): 41 s on 4 vCPUs (Intel Xeon)."]}}